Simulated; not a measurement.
{"formula": "Ti2CoP", "space_group": "P2_1/m", "property": "relaxed structure and formation energy", "method": {"name": "r²SCAN", "program": "dft", "known_error": "On compounds other than oxides and halides in our tests, it missed measured formation enthalpies by 0.06 eV per atom and volumes by 1.6% on average. Its competing phases and elements may have used any of our builds. Put on one zero, their energies agreed within 0.13 meV per atom in nine of ten, but about one magnetic run in fifty ended in another state."}, "notes": ["A learned potential took the relaxation's first steps, and DFT finished it. No distortion of lower symmetry was looked for, except any that an order of spins or orbitals brings, so the crystal may be unstable against one.", "The hull is built from a list of measured and predicted phases of these elements, in the same method. Most of those were relaxed by a learned potential and then loosely by DFT, which in a few left the potential's cell as it was.", "In our tests the cohesive energies of 22 transition metals missed by 0.4 eV per atom on average, and a compound carries its elements' errors in proportion.", "The states at the Fermi level are averaged over about 0.1 eV.", "A label such as Ti1 counts that element's sites, in the structure's order.", "The formation energy is relative to ω-Ti (lower in r²SCAN than its usual form), ferromagnetic fcc Co (lower in r²SCAN than its usual form) and black P (measured enthalpies usually start from red P or else from white P, which lies higher).", "Our list of phases has no other structure of this formula, so none was compared.", "r²SCAN puts the magnetic metals Cr, Fe and Co too low in energy beside many of their compounds, so one that has been made can seem unstable, most of all where that element is among its competing phases. In our tests, the formation energies of CoSb, Co₂P, Zr₂Co, HfCo₂, FeGe, FeSi and Cr₃Si lay about 0.1 to 0.2 eV per atom above measured ones, but those of Pt's alloys with Cr or Fe (CrPt₃, FePt, FePt₃ and Fe₃Pt) lay about as far below."], "structure": {"cell": {"a": 4.882, "b": 3.465, "c": 6.925, "beta": 109.67}, "sites": [["Ti", "2e", 0.204, 0.25, 0.4186], ["Ti", "2e", 0.7304, 0.25, 0.9354], ["Co", "2e", 0.1349, 0.25, 0.7918], ["P", "2e", 0.6337, 0.25, 0.29]], "relaxed_in": "r²SCAN", "before_relaxation": {"source": "a calculated one from the Alexandria database", "space_group": "P2_1/m", "cell": {"a": 4.907, "b": 3.5, "c": 6.907, "beta": 110.2}, "sites": [["Ti", "2e", 0.2073, 0.25, 0.4201], ["Ti", "2e", 0.7289, 0.25, 0.9331], ["Co", "2e", 0.1364, 0.25, 0.7938], ["P", "2e", 0.6341, 0.25, 0.2906]]}}, "values": {"formation_energy_eV_per_atom": -0.855, "energy_above_hull_meV_per_atom": 109, "cohesive_energy_eV_per_atom": 5.22, "band_gap_eV": 0.0, "states_at_fermi_level_per_eV_per_atom": 0.7, "unenhanced_sommerfeld_coefficient_mJ_per_K2_per_mol_of_atoms": 1.64, "density_g_per_cm3": 5.59, "volume_Å3_per_atom": 13.79, "magnetic_order": "none", "dimensions_of_bonding": 3, "is_polar": false, "nearest_neighbours_Å": {"Co–P": 2.24, "Ti–Co": 2.48}, "neighbours": {"Ti1": "3 Co (2 at 2.50 and 1 at 2.72 Å), 4 P (1 at 2.54, 2 at 2.57 and 1 at 2.62 Å) and 9 Ti at 3.11 to 3.46 Å", "Ti2": "4 Co (2 at 2.48, 1 at 2.49 and 1 at 2.74 Å), 3 P (2 at 2.59 and 1 at 2.65 Å) and 9 Ti at 3.02 to 3.46 Å", "Co": "2 P at 2.24 Å (101° apart) and 7 Ti at 2.48 to 2.74 Å", "P": "2 Co at 2.24 Å (101° apart) and 7 Ti at 2.54 to 2.65 Å"}, "shortest_distances_of_other_pairs_Å": {"Co–Co": 3.46}, "lowest_mixture_of_other_formulas": [{"formula": "Ti2P", "space_group": "Pnma", "share_of_atoms": 0.375, "formation_energy_eV_per_atom": -1.165, "structure_is_from": "OQMD"}, {"formula": "TiCoP", "space_group": "Pnma", "share_of_atoms": 0.375, "formation_energy_eV_per_atom": -1.132, "structure_is_from": "the Materials Project"}, {"formula": "TiCo", "space_group": "Pm-3m", "share_of_atoms": 0.25, "formation_energy_eV_per_atom": -0.408, "structure_is_from": "the Materials Project"}], "energy_above_that_mixture_meV_per_atom": 109}, "notes_on_the_results": {"notes": ["Through its 4 P, Ti1 shares edges with 5 Ti, and corners with 14 Ti (Ti–P–Ti 74 to 153°). Through its 3 P, Ti2 shares edges with 3 Ti, and corners with 12 Ti (Ti–P–Ti 74 to 153°). That count leaves out Co.", "The relaxed crystal is itself among the listed phases, one built by analogy.", "No lower state came from starting with parallel or opposed spins."]}, "run_times": {"relaxation_and_ground_state": ["The learned potential PET-OMat, first guess at the structure, which DFT may not use (8 atoms): 10 s on 4 vCPUs (AMD EPYC).", "r²SCAN single point, 3 runs (8 atoms): from 15 s (384 k-points, light settings) to 26 s (96 k-points, spin-polarised) on 4 vCPUs (Intel Xeon), summing to 56 s.", "r²SCAN single point, 9 runs: from 7 s (8 atoms, 756 k-points) to 44 s (16 atoms, 192 k-points, spin-polarised, light settings) on 16 vCPUs, summing to 3.3 min.", "r²SCAN relaxation (8 atoms, 336 k-points, 5 steps): 15 s on 16 vCPUs (Intel Xeon).", "r²SCAN single point with band energies (8 atoms, 384 k-points, bands at 533 k-points): 10 s on 16 vCPUs (Intel Xeon).", "Together these used 64 vCPU-minutes."]}}